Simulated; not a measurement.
{"material": "amorphous Sn₆₀Zn₂₇In₁₃ oxide", "family": "amorphous oxide semiconductors", "design": {"base": "Sn", "second": "In", "second_percent": 13, "third": "Zn", "third_percent": 27, "fourth": null, "fourth_percent": 0}, "nominal_atomic_percent": {"In": 4.88, "O": 62.48, "Sn": 22.51, "Zn": 10.13}, "method": "One cell of this glass, which learned potentials quenched from the melt and DFT then relaxed. One cell's values scatter about the glass's. Springs kept the hot anions from pairing. So fast a quench leaves more disorder than a real glass has, and the composition may really crystallise or unmix. VASP then calculated the cells in r²SCAN+rVV10 at one k-point, without spin. A cell counts as relaxed if no force is over 0.15 eV/Å. A learned potential proposes how the ions follow a strain or a field, and directions in which it slides are pinned. That can leave one cell's modulus a fifth too high. The moduli are Voigt's averages, an upper bound. Neighbours are counted within 1.32 times the cation's usual distance to its three nearest anions, and their means are over the cations. The mean bond length averages each kind of bond's median. The formation energy is from the elements' crystals and molecules, whose runs had their own cutoff and k-meshes, with no correction. The electrons' responses are plain r²SCAN's. ε∞ is from our DFT code, by perturbation theory on a 3×3×3 mesh, with the cells as VASP had relaxed them. The ions' part of κ is VASP's, with Born charges from a finite field at one k-point. The spectrum is VASP's, of independent electrons on a 3×3×3 mesh, with the empty bands raised by HSE06's shift. Tauc's line is fitted where α is 30,000 to 200,000 per cm, and no gap is given where it ends well below the cells' lowest transitions. The index is at 633 nm, from our DFT code's ε∞, with that spectrum's dispersion.", "check_against_measurements": {"summary": "Against measurements on dense films and bulk glasses of oxides and oxynitrides, this method's mean error, and its root-mean-square error in a change, were: density 1% low and 5% (45 cases); Young's modulus 18% low and 21% (29 cases); index 1% high and 3% (34 cases); dielectric constant κ 3% low and 37% (76 cases); Tauc gap 13% low and 23% (31 cases, and 1 with no value). Over amorphous materials of all sorts, they were 1% high and 2% for 50 bond lengths, and 1% high and 13% for 53 coordination numbers. No formation energy or thermal conductivity was compared. Those cases had ε∞ from VASP's finite field at one k-point, so the index and κ with our DFT code's ε∞ haven't been compared with measurements.", "properties": {"density": {"bar": "met", "least_change_taken_as_resolved": "12%"}, "Young's modulus": {"bar": "missed, with an error in a change of 21% (23% among films), against a bar of 11% and 64% for predicting no change", "least_change_taken_as_resolved": "26%"}, "refractive index": {"bar": "missed, with an error in a change of 4.1% among films, against a bar of 3.5% and 19% for predicting no change", "least_change_taken_as_resolved": "7%"}, "dielectric constant κ": {"bar": "missed, with an error in a change of 37% (45% among films), against a bar of 15% and 90% for predicting no change", "least_change_taken_as_resolved": "57%"}, "mean bond length": {"bar": "missed, with an error in a change of 2.7% among films, against a bar of 2% and 22% for predicting no change", "least_change_taken_as_resolved": "4%"}, "mean coordination number": {"bar": "missed, with an error in a change of 13% (15% among films), against a bar of 10% and 69% for predicting no change", "least_change_taken_as_resolved": "17%"}}}, "atoms_in_the_cell": {"In": 6, "O": 63, "Sn": 22, "Zn": 10}, "density_g_per_cm3": 6.608, "youngs_modulus_gpa": 146.91, "mean_coordination": 5.553, "mean_bond_length_angstrom": 2.077, "formation_energy_ev_per_atom": -1.741, "static_dielectric_constant": 15.712, "refractive_index": 2.152, "bulk_modulus_gpa": 127.392, "shear_modulus_gpa": 56.167, "electronic_dielectric_constant": 4.386, "hse06_gap_between_levels_at_gamma_ev": 2.213, "failures": [], "structure_from_the_learned_potential": {"cubic_cell_side_angstrom": 10.769, "positions_angstrom": {"In": [[1.942, 3.817, 0.653], [8.388, 2.546, 2.305], [2.165, 6.343, 6.589], [7.148, 4.508, 8.352], [9.333, 1.928, 6.708], [5.564, 1.796, 4.137]], "O": [[10.734, 2.44, 8.226], [3.697, 5.059, 10.519], [2.798, 4.288, 7.144], [5.727, 6.443, 4.781], [0.059, 9.418, 1.828], [1.911, 0.93, 1.921], [4.59, 0.606, 2.661], [0.733, 9.998, 7.292], [1.024, 10.606, 9.957], [6.512, 5.154, 10.487], [3.68, 10.288, 0.309], [8.037, 2.948, 9.498], [8.67, 3.949, 6.818], [7.83, 7.782, 10.283], [10.098, 6.499, 1.011], [0.791, 4.848, 5.573], [2.195, 0.048, 4.478], [3.159, 5.97, 4.652], [9.041, 4.049, 0.979], [0.377, 2.222, 0.052], [4.095, 8.607, 5.518], [7.229, 1.063, 3.078], [1.758, 7.819, 0.142], [4.717, 6.065, 2.071], [8.864, 4.071, 3.903], [0.246, 2.069, 5.434], [4.711, 7.759, 10.145], [0.258, 6.357, 3.56], [9.505, 8.83, 4.358], [5.812, 3.683, 5.004], [10.024, 6.81, 6.912], [2.042, 5.792, 1.767], [8.176, 6.364, 4.921], [8.737, 9.128, 7.318], [10.117, 1.229, 2.751], [5.328, 3.654, 7.892], [8.884, 0.552, 0.246], [5.506, 0.797, 5.986], [3.679, 3.204, 1.731], [3.177, 9.507, 8.223], [0.755, 3.595, 2.562], [0.796, 4.595, 9.898], [2.936, 2.338, 10.038], [2.822, 8.23, 2.541], [2.685, 1.275, 7.218], [5.265, 0.777, 8.983], [1.482, 8.186, 5.674], [8.064, 9.408, 2.336], [6.837, 8.801, 5.428], [1.772, 6.954, 8.484], [4.32, 6.279, 7.221], [6.524, 3.742, 2.457], [5.72, 8.547, 2.957], [7.643, 6.35, 2.433], [5.784, 2.29, 0.355], [7.106, 6.501, 7.604], [6.004, 9.138, 7.893], [2.617, 3.074, 4.39], [7.871, 0.892, 8.012], [10.306, 8.168, 9.43], [8.994, 5.482, 9.366], [8.528, 0.501, 5.473], [6.48, 10.242, 0.06]], "Sn": [[4.284, 7.42, 3.744], [9.634, 5.241, 5.636], [0.077, 0.422, 0.945], [3.522, 6.927, 0.659], [7.09, 1.194, 9.871], [7.122, 10.399, 6.645], [4.861, 9.63, 9.553], [1.564, 1.449, 8.918], [8.683, 7.458, 8.446], [0.769, 7.602, 2.009], [5.25, 4.277, 0.987], [2.6, 9.91, 6.236], [5.656, 7.591, 6.611], [8.141, 6.043, 0.478], [6.955, 4.999, 3.957], [7.642, 8.022, 3.716], [1.4, 8.844, 9.029], [3.973, 1.392, 0.805], [1.192, 1.751, 3.699], [10.341, 8.711, 6.125], [1.822, 4.891, 3.704], [9.895, 3.528, 9.861]], "Zn": [[0.398, 6.427, 9.916], [3.882, 4.857, 8.662], [10.007, 5.011, 2.462], [1.752, 2.973, 6.282], [8.949, 10.655, 3.659], [6.209, 10.262, 2.093], [8.329, 9.398, 0.409], [2.97, 10.165, 2.74], [4.686, 1.82, 7.492], [4.515, 4.54, 6.112]]}}, "structure_relaxed_by_dft": {"cubic_cell_side_angstrom": 10.763, "positions_angstrom": {"In": [[1.937, 3.818, 0.649], [8.378, 2.536, 2.285], [2.159, 6.33, 6.594], [7.136, 4.513, 8.353], [9.33, 1.918, 6.707], [5.546, 1.777, 4.145]], "O": [[10.736, 2.449, 8.217], [3.693, 5.057, 10.51], [2.792, 4.279, 7.151], [5.729, 6.435, 4.776], [0.027, 9.412, 1.794], [1.912, 0.93, 1.916], [4.579, 0.603, 2.659], [0.732, 10.001, 7.282], [1.017, 10.614, 9.949], [6.511, 5.149, 10.478], [3.669, 10.281, 0.298], [8.033, 2.947, 9.484], [8.664, 3.943, 6.822], [7.82, 7.779, 10.274], [10.086, 6.508, 1.015], [0.792, 4.84, 5.563], [2.187, 0.043, 4.478], [3.163, 5.963, 4.652], [9.033, 4.047, 0.974], [0.371, 2.237, 0.059], [4.094, 8.603, 5.517], [7.214, 1.072, 3.076], [1.758, 7.828, 0.145], [4.717, 6.065, 2.067], [8.862, 4.057, 3.906], [0.248, 2.05, 5.436], [4.713, 7.753, 10.143], [0.266, 6.358, 3.561], [9.518, 8.816, 4.347], [5.808, 3.672, 4.99], [10.023, 6.799, 6.91], [2.042, 5.784, 1.761], [8.179, 6.36, 4.92], [8.735, 9.119, 7.307], [10.112, 1.227, 2.755], [5.326, 3.649, 7.886], [8.874, 0.569, 0.255], [5.493, 0.78, 5.988], [3.674, 3.205, 1.735], [3.175, 9.507, 8.227], [0.753, 3.586, 2.57], [0.797, 4.599, 9.888], [2.938, 2.335, 10.032], [2.806, 8.226, 2.553], [2.693, 1.271, 7.209], [5.275, 0.776, 8.967], [1.488, 8.175, 5.674], [8.057, 9.401, 2.334], [6.838, 8.795, 5.424], [1.771, 6.962, 8.482], [4.316, 6.268, 7.22], [6.536, 3.762, 2.437], [5.714, 8.544, 2.96], [7.636, 6.355, 2.435], [5.775, 2.29, 0.35], [7.106, 6.495, 7.595], [6.004, 9.124, 7.894], [2.63, 3.068, 4.388], [7.883, 0.877, 8.019], [10.295, 8.18, 9.43], [8.993, 5.483, 9.358], [8.512, 0.503, 5.468], [6.48, 10.23, 0.059]], "Sn": [[4.28, 7.417, 3.742], [9.629, 5.23, 5.636], [0.076, 0.435, 0.945], [3.515, 6.921, 0.653], [7.09, 1.197, 9.869], [7.116, 10.393, 6.645], [4.866, 9.624, 9.549], [1.57, 1.451, 8.902], [8.677, 7.458, 8.441], [0.762, 7.607, 2.009], [5.245, 4.277, 0.984], [2.605, 9.904, 6.236], [5.655, 7.581, 6.609], [8.133, 6.044, 0.483], [6.958, 4.992, 3.954], [7.64, 8.02, 3.719], [1.398, 8.848, 9.036], [3.965, 1.39, 0.812], [1.193, 1.752, 3.698], [10.342, 8.7, 6.121], [1.829, 4.886, 3.699], [9.888, 3.534, 9.849]], "Zn": [[0.389, 6.426, 9.905], [3.884, 4.848, 8.657], [9.999, 5.011, 2.463], [1.744, 2.974, 6.281], [8.94, 10.653, 3.656], [6.205, 10.257, 2.088], [8.34, 9.387, 0.415], [2.968, 10.156, 2.745], [4.677, 1.827, 7.487], [4.51, 4.531, 6.098]]}}, "run_times": ["r²SCAN response to a field in our DFT code, 4 runs (96 to 101 atoms): 26 to 34 s each on one H100."]}